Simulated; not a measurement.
{"formula": "Bi2FeGaO6", "space_group": "Cm", "property": "Bader charges", "method": {"name": "r²SCAN+U (U = 2.5 eV on Fe), with Bader's analysis of the density", "program": "our DFT code", "known_error": "In our tests on over 100 crystals, our DFT code's and VASP's mean charges of an element differed by 0.01 e in the median, and by about 0.3 e at most, in perchlorates, where our DFT code's match a calculation with all the electrons."}, "notes": ["Sites are numbered by element in the order of the structure's list, and are given only where an element's atoms differ by 0.05 e or more.", "A Bader charge is not an oxidation state: in a salt it's usually smaller, and in an alloy it also counts how the atoms share the space.", "Our own script averages the atoms' charges, and gives any maximum of the density on a bond between two like atoms of a non-metal or metalloid to those atoms.", "The values leave out spin–orbit coupling.", "The remaining notes are on the crystal's structure and ground state.", "In our tests on oxides, the gap in r²SCAN with a U missed measured ones by 0.5 eV on average, and was about as often too wide as too narrow.", "With spin–orbit coupling a gap in r²SCAN+U is usually too narrow, so it needn't be nearer the real one than the gap without.", "r²SCAN+U can choose the wrong magnetic order, or give one to a crystal that really has none."], "values": {"mean_charges_e": {"Bi": 1.94, "Fe": 1.86, "Ga": 1.96, "O": -1.28}, "charges_of_unlike_sites_e": {"O1": -1.26, "O2": -1.27, "O3": -1.32, "O4": -1.3, "O5": -1.28}, "mean_basin_volumes_Å3": {"Bi": 18.9, "Fe": 8.5, "Ga": 8.0, "O": 13.2}}, "structure": {"cell": {"a": 9.554, "b": 7.333, "c": 3.809, "beta": 93.58}, "sites": [["Bi", "4b", 0, 0.2497, 0], ["Fe", "2a", 0.285, 0, 0.4309], ["Ga", "2a", 0.7839, 0, 0.4304], ["O", "2a", 0.092, 0, 0.3791], ["O", "2a", 0.3503, 0, 0.9337], ["O", "2a", 0.5923, 0, 0.3797], ["O", "2a", 0.8481, 0, 0.93], ["O", "4b", 0.3571, 0.2542, 0.4254]], "relaxed_in": "r²SCAN+U (U = 2.5 eV on Fe)", "starting_structure": "a calculated one from the Alexandria database"}, "ground_state": {"method": "r²SCAN+U", "program": "our DFT code", "energy_above_hull_meV_per_atom": 21, "magnetic_order": "antiferromagnetic"}, "run_times": {"this_property": ["Our DFT code, r²SCAN+U single point with Bader charges (20 atoms, 144 k-points, spin-polarised): 23 s on 16 vCPUs (AMD EPYC)."]}}